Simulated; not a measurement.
{"formula": "HgAs2", "space_group": "P-3m1", "property": "surface energy and band edges", "of": {"face": "(0 0 0 1)", "termination": "half a plane of Hg, with As at 3.00 Å beneath it as cut"}, "method": {"name": "r²SCAN+rVV10 on a slab, with HSE06 for the band edges that are marked so", "program": "dft", "known_error": "In our tests on ten faces, ionisation energies were on average 0.4 eV off in HSE06 and 0.8 in r²SCAN, and up to 1.1 and 1.7 too low (MgO), and seven faces' affinities 0.3 and 0.4 eV off on average, and up to 0.9 and 1.2; the surface energy is untested."}, "notes": ["Layers, chains or molecules can stay where the learned potential left them, with forces under the limit, so the outer atoms' moves are unsure.", "The cut leaves half of one plane on each side, and a face that ends in a whole plane can have very different values.", "The cut breaks no bond between nearest neighbours.", "The slab is bare and stoichiometric. A learned potential (PET-OMat) chose its cut and starting positions, from which r²SCAN+rVV10 relaxed it, with its middle held. A reconstruction may have been missed.", "The remaining notes are on the crystal's structure and ground state.", "With spin–orbit coupling a gap in r²SCAN+rVV10 is usually too narrow, so it needn't be nearer the real one than the gap without."], "caution": "The crystal's structure or ground state is in some doubt; see the notes after the results.", "structure": {"cell": {"a": 3.551, "c": 7.384}, "sites": [["Hg", "1a", 0, 0, 0], ["As", "2d", "1/3", "2/3", 0.4067]], "relaxed_in": "r²SCAN+rVV10", "starting_structure": "a calculated one from the Alexandria database", "slab": {"atoms": 18, "thickness_A": 22.2, "surface_cell": {"a": 3.55, "b": 6.15, "gamma": 90.0}}}, "values": {"surface_energy_J_per_m2": 0.36, "cleavage_energy_meV_per_A2": 45.2, "ionisation_energy_eV": 4.71, "electron_affinity_eV": 4.48, "ionisation_energy_hse06_eV": 4.73, "electron_affinity_hse06_eV": 4.35, "gap_at_face_eV": 0.23, "tensile_surface_stress_averaged_over_directions_N_per_m": -0.1, "outer_atoms_move_out_from_slab_middle_A": {"Hg": -0.12}}, "ground_state": {"method": "r²SCAN+rVV10", "program": "dft", "energy_above_hull_meV_per_atom": 38, "magnetic_order": "none"}, "notes_on_the_results": {"notes": ["The values leave out spin–orbit coupling, which takes the crystal's gap from 0.23 to 0.12 eV, and can move both band edges.", "Another cut of this face gives 0.19 J/m², as the mean of its two sides.", "The remaining notes are on the crystal's structure and ground state.", "In r²SCAN+rVV10, a gap as narrow as this crystal's is often half the real one, or less."]}, "run_times": {"this_property": ["The learned potential PET-OMat, first guess at the structure, which DFT may not use (3 atoms): 13 s on 4 vCPUs (AMD EPYC).", "The learned potential PET-OMat, screening and relaxations of candidate slabs, 2 runs (at most 128 atoms): 2.8 min (1 face) and 6.5 min (13 faces) on 16 vCPUs (Intel Xeon).", "r²SCAN+rVV10 single point, 9 runs: from 6 s (3 atoms, 320 k-points) to 32 s (6 atoms, 176 k-points) on 4 vCPUs, summing to 2.3 min.", "r²SCAN+rVV10 single point, 3 runs (cell with vacuum): from 14 s (18 atoms, 40 k-points) to 2.4 min (84 atoms, 8 k-points) on 16 vCPUs (AMD EPYC), summing to 4.0 min.", "r²SCAN+rVV10 relaxation in a fixed cell, 2 runs (49 k-points, cell with vacuum): 13 s (6 atoms, 4 steps) and 17 s (9 atoms, 2 steps) on 4 vCPUs (AMD EPYC).", "r²SCAN+rVV10 relaxation in a fixed cell, 4 runs (cell with vacuum): from 14 s (18 atoms, 28 k-points, 2 steps) to 14 min (60 atoms, 8 k-points, 28 steps) on 16 vCPUs (AMD EPYC), summing to 26 min.", "r²SCAN+rVV10 single point with band energies, 2 runs: 5 s (3 atoms, 243 k-points, bands at 1 k-point) and 32 s (9 atoms, 64 k-points, bands at 19 k-points, cell with vacuum) on 4 vCPUs (AMD EPYC).", "r²SCAN+rVV10 single point with band energies, 2 runs (cell with vacuum): 31 s (18 atoms, 40 k-points, bands at 28 k-points) and 6.2 min (84 atoms, 8 k-points, bands at 14 k-points) on 16 vCPUs (AMD EPYC).", "HSE06 single point with band energies (3 atoms, 243 k-points, bands at 4 k-points): 13 s on 16 vCPUs (AMD EPYC).", "HSE06 single point, 2 runs (cell with vacuum): 27 s (6 atoms, 25 k-points) and 92 s (12 atoms, 15 k-points) on 16 vCPUs (AMD EPYC).", "Together these used 13 vCPU-hours.", "These runs were for 3 cuts of its faces together."]}}